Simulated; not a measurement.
{"formula": "TiW", "space_group": "Cmmm", "property": "relaxed structure and formation energy", "method": {"name": "r²SCAN", "program": "our DFT code", "known_error": "On alloys and other crystals with few anions or none in our tests, it missed measured formation enthalpies by 0.05 eV per atom and volumes by 1.5% on average. Its competing phases and elements may have used one too. Put on one zero, their energies agreed within 0.13 meV per atom in nine of ten, but about one magnetic run in fifty ended in another state."}, "notes": ["A learned potential took the relaxation's first steps, and DFT finished it. No distortion of lower symmetry was looked for, except any that an order of spins or orbitals brings, so the crystal may be unstable against one.", "The values with spin–orbit coupling rest on a further run, with no atom moved and the spins started along c. All the others leave it out. In our tests on six compounds, our DFT code and VASP differed by 0.01 eV per atom on average in the coupling's effect on the formation energy.", "The hull is built from a list of measured and predicted phases of these elements, in the same method. Most of those were relaxed by a learned potential and then loosely by DFT, which in a few left the potential's cell as it was.", "In our tests the cohesive energies of 22 transition metals missed by 0.4 eV per atom on average, and a compound carries its elements' errors in proportion.", "The states at the Fermi level are averaged over about 0.1 eV.", "A label such as Ti1 counts that element's sites, in the structure's order.", "The formation energy is relative to ω-Ti (lower in r²SCAN than its usual form) and bcc W."], "caution": "Some of these results are doubtful; see the notes after them.", "values": {"formation_energy_eV_per_atom": -0.01, "energy_above_hull_meV_per_atom": 44, "cohesive_energy_eV_per_atom": 6.34, "band_gap_eV": 0.0, "states_at_fermi_level_per_eV_per_atom": 1.05, "unenhanced_sommerfeld_coefficient_mJ_per_K2_per_mol_of_atoms": 2.48, "density_g_per_cm3": 11.99, "volume_Å3_per_atom": 16.04, "magnetic_order": "antiferromagnetic", "kind_of_order_is_decided_in_this_method": true, "net_moment_μB_per_formula_unit": 0.0, "formation_energy_with_spin_orbit_eV_per_atom": 0.001, "band_gap_with_spin_orbit_eV": 0.0, "states_at_fermi_level_with_spin_orbit_per_eV_per_atom": 1.08, "dimensions_of_bonding": 3, "is_polar": false, "nearest_neighbours_Å": {"W–W": 2.7, "Ti–W": 2.71}, "neighbours": {"Ti1": "8 W (4 at 2.75 and 4 at 3.18 Å) and 6 Ti (4 at 2.75 and 2 at 3.14 Å)", "Ti2": "9 W (4 at 2.71 to 2.77 and 5 at 3.18 to 3.19 Å) and 5 Ti (4 at 2.77 and 1 at 3.14 Å)", "Ti3": "9 W (2 at 2.71, 2 at 2.78 and 5 at 3.18 Å) and 5 Ti (2 at 2.75, 2 at 2.77 and 1 at 3.10 Å)", "W1": "8 Ti (4 at 2.71 and 4 at 3.18 Å) and 6 W (4 at 2.78 and 2 at 3.21 Å)", "W2": "9 Ti (4 at 2.71 to 2.75 and 5 at 3.18 to 3.19 Å) and 5 W (2 at 2.77, 2 at 2.78 and 1 at 3.22 Å)", "W3": "5 W (2 at 2.70, 2 at 2.77 and 1 at 3.21 Å) and 9 Ti (2 at 2.77, 2 at 2.78 and 5 at 3.18 Å)"}, "lowest_mixture_of_other_formulas": [{"formula": "TiW4", "space_group": "R-3m", "share_of_atoms": 0.625, "formation_energy_eV_per_atom": -0.085, "structure_is_from": "our own calculations"}, {"formula": "Ti", "share_of_atoms": 0.375}], "energy_above_that_mixture_meV_per_atom": 44}, "structure": {"cell": {"a": 4.454, "b": 15.877, "c": 4.537}, "sites": [["Ti", "2a", 0, 0, 0], ["Ti", "4i", 0, 0.1981, 0], ["Ti", "4j", 0, 0.0975, 0.5], ["W", "2c", 0.5, 0, 0.5], ["W", "4i", 0, 0.3987, 0], ["W", "4j", 0, 0.2981, 0.5]], "relaxed_in": "r²SCAN", "before_relaxation": {"source": "a calculated one from the Open Quantum Materials Database", "space_group": "Cmmm", "cell": {"a": 4.473, "b": 15.838, "c": 4.542}, "sites": [["Ti", "2a", 0, 0, 0], ["Ti", "4i", 0, 0.1981, 0], ["Ti", "4j", 0, 0.0972, 0.5], ["W", "2c", 0.5, 0, 0.5], ["W", "4i", 0, 0.3985, 0], ["W", "4j", 0, 0.2981, 0.5]]}}, "notes_on_the_results": {"notes": ["Another structure of this formula, one from the Materials Project in space group Cmmm too but with its atoms arranged differently, lies 24 meV per atom above the crystal.", "The relaxed crystal is itself among the listed phases, one from OQMD.", "Only some starts reach its moments, and DFT often gives such a metal moments that the real one lacks, so this one's may not be real."]}, "run_times": {"relaxation_and_ground_state": ["The learned potential PET-MAD, first guess at the structure, which DFT may not use (10 atoms): 10 s on 4 vCPUs (Intel Xeon).", "Our DFT code, r²SCAN single point, 20 runs (10 atoms): from 7 s (216 k-points, light settings) to 42 s (216 k-points, spin-polarised, light settings) on 4 vCPUs (AMD EPYC), summing to 7.3 min.", "Our DFT code, r²SCAN single point, 12 runs (20 atoms, spin-polarised): from 13 s (120 k-points, light settings) to 41 s (288 k-points) on 16 vCPUs (AMD EPYC), summing to 4.2 min.", "Our DFT code, r²SCAN relaxation, 7 runs: from 11 s (10 atoms, 576 k-points, 4 steps) to 96 s (20 atoms, 288 k-points, spin-polarised, 5 steps) on 16 vCPUs (AMD EPYC), summing to 5.0 min.", "Our DFT code, r²SCAN single point with band energies (20 atoms, 288 k-points, bands at 166 k-points, spin-polarised): 72 s on 16 vCPUs (AMD EPYC).", "Our DFT code, r²SCAN single point with density of states (20 atoms, 80 k-points, 640-point k-mesh for the density of states, spin-polarised): 40 s on 16 vCPUs (AMD EPYC).", "Our DFT code, r²SCAN+SOC single point with density of states (20 atoms, 80 k-points, 640-point k-mesh for the density of states): 13 min on 16 vCPUs (AMD EPYC).", "Together these used 7.0 vCPU-hours."]}}